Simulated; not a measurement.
{"formula": "Pd15ZnBi4", "space_group": "P4/mmm", "property": "optical response and colour of a metal", "method": {"name": "r²SCAN", "program": "dft", "known_error": "In our tests on 21 metals, its reflectance near 633 nm missed the measured one by 4 percentage points in the median, but by 19 to 28 in copper, TiN and AuAl₂, and in an earlier test by 38 in VN."}, "notes": ["The spectrum is that of independent particles, without local fields or spin–orbit coupling. The free electrons' damping isn't calculated, but taken as 0.1 eV. The transitions between bands are smeared by 0.1 eV, and their lifetimes, which would smooth peaks and dips, are left out.", "A reflectance is a flat surface's at normal incidence, and the colour is that of its mirror reflection in daylight. They and ε are means over polarisations. The film is free-standing and has that mean ε, and the sunlight is AM1.5G. The sphere is far smaller than the wavelength, and a value for a range is a mean over photon energy.", "The lowest plasmon is taken as the first energy at which ε₁ rises through zero with an ε₂ under 2, or under 5 if that zero is sharp."], "values": {"unscreened_plasma_energy_of_free_electrons_eV": 2.81, "least_unscreened_plasma_energy_over_polarisations_eV": 2.16, "polarisation_of_plasmon_and_onset": "across c", "lowest_plasmon_eV": null, "interband_onset_eV": null, "reflectance_percent": {"450 nm": 65, "550 nm": 66, "633 nm": 67, "650 nm": 66}, "permittivity_at_633_nm": {"ε1": -6.4, "ε2": 40}, "interband_ε2": {"0.5 eV": 40, "0.75 eV": 43, "1 eV": 41, "1.25 eV": 36, "1.5 eV": 38, "2 eV": 38, "3 eV": 12, "5 eV": 7.0}, "plasmonic_quality_−ε1/ε2_at_633_nm": 0.16, "colour_CIELAB": {"L*": 85, "a*": 0, "b*": 2, "C*": 2}, "sunlight_absorbed_by_an_opaque_piece_percent": 37, "daylight_through_a_10_nm_film_percent": 14, "width_of_hyperbolic_range_eV": 0.0, "absorption_of_a_small_sphere_in_water_um2_per_um3": {"400 to 700 nm": 12, "700 to 1350 nm": 3.3}, "mean_interband_ε2_from_800_to_2500_nm": 39}, "structure": {"cell": {"a": 4.081, "c": 20.042}, "sites": [["Pd", "1a", 0, 0, 0], ["Pd", "2e", 0, 0.5, 0.5], ["Pd", "2g", 0, 0, 0.1968], ["Pd", "2g", 0, 0, 0.3986], ["Pd", "4i", 0, 0.5, 0.0904], ["Pd", "4i", 0, 0.5, 0.2958], ["Zn", "1c", 0.5, 0.5, 0], ["Bi", "2h", 0.5, 0.5, 0.187], ["Bi", "2h", 0.5, 0.5, 0.3962]], "relaxed_in": "r²SCAN", "starting_structure": "a calculated one from the Alexandria database"}, "ground_state": {"method": "r²SCAN", "program": "dft", "energy_above_hull_meV_per_atom": 10, "magnetic_order": "none"}, "notes_on_the_results": {"notes": ["The free electrons' plasma energy is 2.81 eV (3.1 across c and 2.2 along c). The plasmon is given for light polarised across c, where the crystal conducts best. That polarisation's ε₁ first rises through zero at 0.55 eV, but with an ε₂ of 41 that is too damped to count as a plasmon. That polarisation has no plasmon up to 24 eV.", "For light polarised across c, the ε₂ of the transitions between bands is already over 1 at 0.3 eV, the lowest energy that is looked at, so no onset is given.", "The absorption of a small sphere of it in water has no strong, clear peak between 0.5 and 5 eV, but rises to 69 μm² per μm³ by 5 eV. The sphere's plasmon needs ε₁ near −3.5 and a small ε₂.", "From 0.49 eV to 0.54 eV, ε₁ is negative for one polarisation and positive for another. But to count as hyperbolic it has to be larger in size than ε₂ in both, and no such range is 0.05 eV wide. Within that stretch it comes nearest at 0.52 eV, where ε is −5.1 + 42i across c and 5.5 + 46i along c."]}, "run_times": {"this_property": ["r²SCAN single point with independent-particle optics (20 atoms, 256 k-points, 128-point k-mesh for the optics, 351 bands, k·p interpolation between the k-points): 2.3 min on 16 vCPUs (Intel Xeon)."]}}